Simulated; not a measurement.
{"formula": "Ba2Pd4In3Sn", "space_group": "P-4m2", "property": "optical response and colour of a metal", "method": {"name": "r²SCAN", "program": "dft", "known_error": "In our tests on 21 metals, its reflectance near 633 nm missed the measured one by 4 percentage points in the median, but by 19 to 28 in copper, TiN and AuAl₂, and in an earlier test by 38 in VN."}, "notes": ["The spectrum is that of independent particles, without local fields or spin–orbit coupling. The free electrons' damping isn't calculated, but taken as 0.1 eV. The transitions between bands are smeared by 0.1 eV, and their lifetimes, which would smooth peaks and dips, are left out.", "A reflectance is a flat surface's at normal incidence, and the colour is that of its mirror reflection in daylight. They and ε are means over polarisations. The film is free-standing and has that mean ε, and the sunlight is AM1.5G. The sphere is far smaller than the wavelength, and a value for a range is a mean over photon energy.", "The lowest plasmon is taken as the first energy at which ε₁ rises through zero with an ε₂ under 2, or under 5 if that zero is sharp. The strongest peak of energy loss can lie far higher. Over 8 eV ε₁ often grazes zero, so the plasmon can be many eV wide, and another zero could have counted. Its energy hasn't been tested against measurement."], "structure": {"cell": {"a": 4.826, "c": 10.595}, "sites": [["Ba", "2g", 0, 0.5, 0.239], ["Pd", "1a", 0, 0, 0], ["Pd", "1b", 0.5, 0.5, 0], ["Pd", "2g", 0, 0.5, 0.6235], ["In", "1c", 0.5, 0.5, 0.5], ["In", "2g", 0, 0.5, 0.8822], ["Sn", "1d", 0, 0, 0.5]], "relaxed_in": "r²SCAN", "starting_structure": "a calculated one from the Alexandria database"}, "values": {"unscreened_plasma_energy_of_free_electrons_eV": 4.1, "least_unscreened_plasma_energy_over_polarisations_eV": 2.77, "polarisation_of_plasmon_and_onset": "across c", "lowest_plasmon_eV": 10.3, "interband_onset_eV": null, "reflectance_percent": {"450 nm": 40, "550 nm": 69, "633 nm": 72, "650 nm": 72}, "permittivity_at_633_nm": {"ε1": -13, "ε2": 11}, "interband_ε2": {"0.5 eV": 83, "0.75 eV": 47, "1 eV": 40, "1.25 eV": 29, "1.5 eV": 22, "2 eV": 10, "3 eV": 6.1, "5 eV": 4.6}, "plasmonic_quality_−ε1/ε2_at_633_nm": 1.2, "colour_CIELAB": {"L*": 86, "a*": -5, "b*": 23, "C*": 24}, "sunlight_absorbed_by_an_opaque_piece_percent": 33, "daylight_through_a_10_nm_film_percent": 45, "width_of_hyperbolic_range_eV": 0.0, "absorption_of_a_small_sphere_in_water_um2_per_um3": {"400 to 700 nm": 35, "700 to 1350 nm": 4.4}, "mean_interband_ε2_from_800_to_2500_nm": 41}, "ground_state": {"method": "r²SCAN", "program": "dft", "energy_above_hull_meV_per_atom": 23, "magnetic_order": "none"}, "notes_on_the_results": {"notes": ["The free electrons' plasma energy is 4.10 eV (4.6 across c and 2.8 along c). The plasmon is given for light polarised across c, where the crystal conducts best. That polarisation's ε₁ first rises through zero at 5.55 eV, but with an ε₂ of 3.9 that is too damped to count as a plasmon. With such a loss a zero counts only if its width is under a fifth of its energy, and this one's width is 3.36 eV. The lowest zero that is sharp, or has little loss, is the plasmon at 10.30 eV.", "Up to 8 eV, the mean ε₂ of the transitions between bands has a local peak of 6.3 at 4.5 eV. For light polarised across c, the ε₂ of the transitions between bands is already over 1 at 0.3 eV, the lowest energy that is looked at, so no onset is given. A clear window, in which it stays under 1 just above the plasmon, is looked for only where the plasmon lies under 5 eV.", "At 633 nm, depending on the polarisation, it reflects 75% across c and 67% along c, a contrast of 7 points by the unrounded values.", "Between 0.5 and 5 eV, a small sphere of it in water absorbs with its most prominent peak at 2.64 eV, where its cross-section for each volume is 60 μm² per μm³ and ε is −3.8 + 4.3i for the polarisation that absorbs most. By 5 eV that cross-section has risen further, to 85. The sphere's plasmon needs ε₁ near −3.5 and a small ε₂.", "From 3.01 eV to 4.53 eV, ε₁ is negative for one polarisation and positive for another, and that is the widest of several such stretches. But to count as hyperbolic it has to be larger in size than ε₂ in both, and no such range is 0.05 eV wide. Within that stretch it comes nearest at 3.41 eV, where ε is −1.4 + 5.4i across c and 1.5 + 6.0i along c."]}, "run_times": {"this_property": ["r²SCAN single point with independent-particle optics (10 atoms, 256 k-points, 128-point k-mesh for the optics, 175 bands, k·p interpolation between the k-points): 2.9 min on 4 vCPUs (AMD EPYC)."]}}